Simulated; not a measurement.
{"formula": "LaVI5O16", "space_group": "P2_1/c", "property": "a calculation that gave no result", "of": "relaxed structure and ground state", "method": {"name": "PBE", "program": "VASP 6.6.1", "in_general": "The crystal is relaxed with density functional theory in VASP, a plane-wave PAW code, using PBE, a GGA functional, with spin. DFT starts from a learned potential's guess (PET-MAD or PET-OMat) where that lies near the starting structure, and from the starting structure too where the guess goes far. A few collinear magnetic orders are tried wherever a moment survives, and the relaxation keeps the starting symmetry unless such an order lowers it. All this is at 0 K, for perfectly ordered crystals, without zero-point energy, spin–orbit coupling, a Hubbard U or long-range dispersion forces. VASP gives the energies, forces and stresses, and our own optimiser moves the atoms and the cell, with the stress corrected for the finite cutoff."}, "notes": ["Its times may leave out other runs that it had begun."], "structure": {"relaxed_in": null, "starting_structure": "a measured one from the Crystallography Open Database", "before_relaxation": {"space_group": "P2_1/c", "cell": {"a": 7.562, "b": 18.102, "c": 12.624, "beta": 124.26}, "sites": [["La", "4e", 0.0119, 0.2338, 0.2602], ["V", "4e", 0.4961, 0.5013, 0.7682], ["I", "4e", 0.0297, 0.5051, 0.2408], ["I", "4e", 0.1288, 0.6293, 0.5518], ["I", "4e", 0.3129, 0.3264, 0.1024], ["I", "4e", 0.3457, 0.6629, 0.0658], ["I", "4e", 0.4579, 0.1247, 0.0631], ["O", "4e", 0.0091, 0.0928, 0.2105], ["O", "4e", 0.0487, 0.1763, 0.4525], ["O", "4e", 0.0943, 0.0515, 0.8741], ["O", "4e", 0.1725, 0.6612, 0.8931], ["O", "4e", 0.2021, 0.6964, 0.4763], ["O", "4e", 0.2177, 0.6822, 0.6935], ["O", "4e", 0.25, 0.1943, 0.9741], ["O", "4e", 0.267, 0.2214, 0.7094], ["O", "4e", 0.2819, 0.0786, 0.6346], ["O", "4e", 0.3116, 0.5223, 0.3], ["O", "4e", 0.318, 0.5646, 0.0859], ["O", "4e", 0.3306, 0.5186, 0.8061], ["O", "4e", 0.3479, 0.0881, 0.1507], ["O", "4e", 0.3518, 0.6863, 0.3128], ["O", "4e", 0.359, 0.57, 0.6107], ["O", "4e", 0.3959, 0.1667, 0.412]]}}, "notes_on_the_results": {"notes": ["It was stopped before it finished."]}, "run_times": {"this_calculation": ["The learned potential PET-OMat, first guess at the structure, which DFT may not use (92 atoms): 17 s on 4 vCPUs (Intel Xeon).", "VASP, PBE single point, 9 runs (92 atoms): from 17 min (6 k-points, light settings) to 6.8 h (32 k-points, spin-polarised) on 32 vCPUs (AMD EPYC), summing to 16 h.", "The learned potential PET-OMat, finite-difference Hessian to precondition DFT's relaxation, 2 runs (92 atoms): 37 to 49 s each on 4 vCPUs (AMD EPYC).", "VASP, PBE relaxation, 2 runs (92 atoms, spin-polarised): 2.4 h (4 k-points, 7 steps) and 3.6 h (8 k-points, 6 steps) on 32 vCPUs (AMD EPYC).", "VASP, PBE single point with band energies, unfinished (92 atoms, 18 k-points, spin-polarised): 10 h on 32 vCPUs (AMD EPYC).", "Together these used 1031 vCPU-hours."]}}